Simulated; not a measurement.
{"formula": "LaPtGe", "space_group": "Imm2", "property": "electric field gradients and quadrupole couplings", "method": {"name": "r²SCAN", "program": "dft", "known_error": "These runs use's own PAW data, which differ from the ground state's."}, "notes": ["The gradients are for atoms at rest. Vzz is the tensor's principal value of largest size. A coupling is the size of eQVzz/h, for the isotope's tabulated quadrupole moment Q (Stone, IAEA, INDC(NDS)-0833, 2021). A site's number counts its element's sites in the structure's order.", "Spin–orbit coupling is left out, which can move the gradients at and beside Pt. In our tests it moved some heavy elements' by next to nothing, and Bi's in Bi₂Se₃ by over half.", "We haven't compared a gradient at Pt with measurement, so the known error doesn't cover it."], "caution": "Some of these results are doubtful; see the notes after them.", "structure": {"cell": {"a": 4.522, "b": 7.508, "c": 7.692}, "sites": [["La", "2a", 0, 0, 0], ["La", "2b", 0, 0.5, 0.073], ["Pt", "4d", 0, 0.2187, 0.3663], ["Ge", "4d", 0, 0.3069, 0.7015]], "relaxed_in": "r²SCAN", "starting_structure": "a calculated one from the Alexandria database"}, "values": {"sites": {"La1": {"Vzz_1e21_V_per_m2": 5.61, "asymmetry": 0.16, "isotope": "139La", "quadrupole_coupling_size_MHz": 27.9, "highest_NQR_line_MHz": 5.97}, "La2": {"Vzz_1e21_V_per_m2": -5.38, "asymmetry": 0.6, "isotope": "139La", "quadrupole_coupling_size_MHz": 26.8, "highest_NQR_line_MHz": 5.52}, "Pt": {"Vzz_1e21_V_per_m2": 48.6, "asymmetry": 0.16, "Vzz_axis": "at 87° to its shortest bond (to Ge)"}, "Ge": {"Vzz_1e21_V_per_m2": 9.71, "asymmetry": 0.08, "isotope": "73Ge", "quadrupole_coupling_size_MHz": 46.0, "highest_NQR_line_MHz": 7.66}}}, "ground_state": {"method": "r²SCAN", "program": "dft", "energy_above_hull_meV_per_atom": 24, "magnetic_order": "none"}, "notes_on_the_results": {"notes": ["By Löwdin's projections in the DFT code, Pt's d orbitals hold 8.99 electrons, and dxy + dx²−y² − (dxz + dyz)/2 − dz² is −0.06, with z along the axis of Vzz. These counts move charge from anions to cations, so they compare only between sites with like neighbours, and to about 0.03 electron. A positive imbalance makes Vzz more positive, but uneven p orbitals, which aren't counted, often outweigh it.", "The gradient at Pt is what is left of large parts that cancel.", "At La1, La2 and Ge, a coarser mesh of k-points may change the gradient by up to a quarter, or by 0.04 × 10²¹ V/m² where it is small.", "The remaining notes are on the crystal's structure and ground state.", "The crystal lies 24 meV per atom above another structure of this formula, one from the Materials Project in space group I4_1md."]}, "run_times": {"this_property": ["r²SCAN single point with electric field gradients (6 atoms, 3,072 k-points): 3.4 min on 4 vCPUs (Intel Xeon).", "r²SCAN single point with electric field gradients on a coarser k-mesh as a check (6 atoms, 1,440 k-points): 39 s on 4 vCPUs (Intel Xeon).", "r²SCAN single point (6 atoms, 768 k-points): 37 s on 4 vCPUs (AMD EPYC).", "Together these used 19 vCPU-minutes."]}}